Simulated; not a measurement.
{"material": "Rh₂P on Si(110)", "family": "metallic compounds on silicon and germanium", "design": {"semiconductor": "Si", "face": "(110)", "contact": "Rh2P"}, "name": "Rh₂P on Si(110)", "semiconductor": "Si", "semiconductor_face": "(110)", "contact": "Rh2P", "contact_structure": "relaxed from COD 1539071", "contact_space_group": "Fm-3m", "spin": "none, so any magnetic order is left out", "terminating_element": null, "segregated_element": null, "method": "Periodic cells of alternating semiconductor and contact, each with two interfaces and its own orientation of the contact, which takes the strain. The learned potential PET-MAD chose each cell's endings and arrangement. Our DFT code then relaxed all but the semiconductor's middle in r²SCAN (PAW, 480 eV). A barrier joins r²SCAN's Fermi level to the bulk's HSE06 band edges through the electrostatic potential in that middle, with spin–orbit coupling in the valence edge. It and the interface energy are means of the cell's two interfaces. The interface energy is against the bulk semiconductor and the strained contact, whose strain energy is the learned potential's, at the chemical potentials given, which are in the middle of any range that is left free, and against the pure element for any added atoms. That with no reservoir has each cell at the potentials that favour it least, of those that the two crystals allow. A relaxation has settled once its forces are under 0.12 eV/Å and the next step promises under 0.03 eV, or once they are under 0.35 eV/Å and two steps have gained under 0.03 eV.", "check_against_measurements": {"summary": "This method failed its comparison with measurements on such contacts. Against published barriers of 12 compound contacts on Si and Ge, half of them sputtered nitrides and most with one reading, it was 0.30 eV off (root mean square). The difference between two contacts was 0.36 eV off, which is worse than the 0.26 eV of predicting none, and had the right sign in only 7 of 18 pairs that differ by 0.2 eV or more. Three of the nitrides, including the worst miss, had an amorphous layer at the interface, which the calculation lacks, but it fails without them too. SiGe and interface energies are unchecked. So these values are this method's, and aren't known to be a real contact's.", "properties": {}}, "notes": ["every interface is clean and at 0 K; the search lets the outer 3 to 4 Å of each crystal mix, which for a reactive metal can take up most or all of the contact, as that may be only 11 Å thick", "the search is short and can miss the lowest arrangement, and the barriers have no image lowering or band bending", "the k-mesh is shifted to leave out the zone's centre, so states at a band's very edge aren't sampled; a negative barrier means that the Fermi level lies in the band, and its size is rough", "VASP supplied the band edges' small steps from the k-mesh to the true extrema, and the spin–orbit shift"], "caution": "Some of these results are doubtful; see the notes after them.", "electron_barrier_eV": 0.64, "hole_barrier_eV": 0.47, "hse06_band_gap_eV": 1.12, "interface_energy_J_per_m2": 0.07, "interface_energy_with_no_reservoir_J_per_m2": 1.04, "values_are": "means over the cells", "cells_without_a_result": 0, "barrier_standard_error_eV": 0.1, "barrier_standard_error_is": "from the 0.14 eV by which such a contact's cells usually scatter", "chemical_potentials_against_the_elements_eV": {"Si": 0.0, "Rh": -0.63, "P": -1.27}, "cells": [{"contact_face": "(110)", "contact_strains_percent": [-1.2, -1.2], "area_angstrom2": 41.8, "formula": "P10Rh28Si53", "electron_barrier_eV": 0.68, "hole_barrier_eV": 0.44, "interface_energy_J_per_m2": 0.15, "rough_electron_barriers_at_the_semiconductors_upper_and_lower_faces_from_the_field_in_its_middle_eV": [0.61, 0.75], "k_mesh": [4, 4, 1], "largest_force_eV_per_angstrom": 0.059, "relaxation_settled": true, "thickest_mixed_layer_angstrom": 3.2, "contact_atoms": 38, "contact_atoms_over_3.6_angstrom_from_the_semiconductors": 13, "structure_from_the_learned_potential": {"lattice_angstrom": [[3.846, 5.44, 0.0], [-3.846, 5.44, 0.0], [-0.656, 4.061, 36.914]], "species": ["P", "P", "Rh", "Rh", "Rh", "Rh", "Si", "Si", "Si", "Si", "Rh", "Rh", "Rh", "Si", "Si", "Rh", "Si", "Si", "Si", "Si", "Si", "Si", "Si", "Si", "Si", "Si", "Si", "Si", "Si", "Si", "Si", "Si", "Si", "Si", "Si", "Si", "Si", "Si", "Si", "Si", "Si", "Si", "Si", "Si", "Si", "Si", "Si", "Si", "Si", "Si", "Si", "Si", "Si", "Si", "Si", "Si", "Si", "Si", "Si", "Rh", "Si", "Si", "Si", "Rh", "Rh", "Si", "Rh", "Rh", "Rh", "Rh", "P", "Rh", "P", "P", "P", "Rh", "Rh", "Rh", "Rh", "P", "P", "Rh", "Rh", "Rh", "Rh", "P", "P", "Rh", "Rh", "Rh", "Rh"], "cartesian_positions_angstrom": [[0.039, 10.19, -14.727], [-0.05, 4.938, -14.724], [2.2, 3.112, -14.462], [-1.627, 3.142, -14.396], [1.886, 5.819, -13.916], [-2.03, 5.823, -13.836], [0.14, 7.445, -13.469], [0.223, 2.165, -13.398], [1.77, 4.724, -11.872], [-1.767, 4.695, -11.838], [-1.588, 7.708, -11.68], [1.641, 7.727, -11.616], [-0.015, 0.568, -11.648], [0.034, 3.042, -10.862], [0.004, 9.177, -10.812], [-0.001, 5.316, -10.248], [-1.831, 6.688, -9.485], [1.817, 6.671, -9.452], [-0.002, 0.066, -9.213], [0.007, 4.224, -8.001], [1.87, 2.747, -7.671], [-1.857, 2.745, -7.657], [0.008, 9.394, -7.525], [-1.929, 6.804, -5.772], [1.937, 6.802, -5.764], [-3.843, 5.444, -5.716], [0.003, 5.43, -5.872], [0.0, 9.519, -3.846], [0.0, 4.08, -3.846], [1.923, 2.72, -3.846], [-1.923, 2.72, -3.846], [-1.923, 6.8, -1.923], [1.923, 6.8, -1.923], [-3.846, 5.44, -1.923], [0.0, 5.44, -1.923], [0.0, 9.519, 0.0], [0.0, 4.08, 0.0], [-1.923, 8.159, 0.0], [-1.923, 2.72, 0.0], [-1.923, 6.8, 1.923], [1.923, 6.8, 1.923], [-3.846, 5.44, 1.923], [0.0, 5.44, 1.923], [0.0, 9.519, 3.846], [0.0, 4.08, 3.846], [-1.923, 8.159, 3.846], [-1.923, 2.72, 3.846], [-1.923, 6.81, 5.784], [1.921, 6.771, 5.732], [-3.839, 5.438, 5.763], [-0.012, 5.42, 5.817], [-1.93, 2.722, 7.602], [-0.002, 9.507, 7.678], [1.915, 2.731, 7.712], [-0.015, 4.086, 7.797], [1.878, 6.825, 9.515], [0.032, 0.05, 9.555], [-1.906, 6.862, 9.671], [-0.03, 5.357, 9.85], [2.191, 5.005, 11.214], [-1.927, 2.843, 11.325], [1.447, 2.703, 11.649], [-2.957, 5.154, 12.01], [-0.412, 4.437, 12.128], [-0.208, 8.499, 12.517], [0.883, 6.4, 12.629], [-0.383, 1.593, 12.722], [-2.359, 4.876, 14.32], [1.551, 4.886, 14.331], [1.612, 2.173, 14.439], [-0.368, 3.462, 14.436], [1.498, 7.617, 14.565], [-0.39, 8.966, 14.699], [1.529, 6.216, 16.408], [-2.292, 6.237, 16.36], [-0.377, 4.86, 16.364], [3.463, 4.896, 16.474], [-0.401, 7.58, 16.517], [-0.366, 2.148, 16.421], [-0.385, 3.506, 18.382], [-0.377, 8.95, 18.441], [1.538, 7.583, 18.404], [1.526, 2.151, 18.404], [-2.27, 4.872, 18.37], [1.521, 4.864, 18.399], [1.516, 6.21, 20.311], [-2.302, 6.237, 20.309], [-0.414, 4.849, 20.442], [3.472, 4.867, 20.363], [-0.404, 7.58, 20.405], [-0.395, 2.112, 20.356]]}, "structure_relaxed_in_r2scan": {"lattice_angstrom": [[3.846, 5.44, 0.0], [-3.846, 5.44, 0.0], [-0.769, 4.13, 36.859]], "species": ["P", "P", "Rh", "Rh", "Rh", "Rh", "Si", "Si", "Si", "Si", "Rh", "Rh", "Rh", "Si", "Si", "Rh", "Si", "Si", "Si", "Si", "Si", "Si", "Si", "Si", "Si", "Si", "Si", "Si", "Si", "Si", "Si", "Si", "Si", "Si", "Si", "Si", "Si", "Si", "Si", "Si", "Si", "Si", "Si", "Si", "Si", "Si", "Si", "Si", "Si", "Si", "Si", "Si", "Si", "Si", "Si", "Si", "Si", "Si", "Si", "Rh", "Si", "Si", "Si", "Rh", "Rh", "Si", "Rh", "Rh", "Rh", "Rh", "P", "Rh", "P", "P", "P", "Rh", "Rh", "Rh", "Rh", "P", "P", "Rh", "Rh", "Rh", "Rh", "P", "P", "Rh", "Rh", "Rh", "Rh"], "cartesian_positions_angstrom": [[0.044, 10.128, -14.716], [-0.071, 4.944, -14.718], [2.245, 3.042, -14.412], [-1.589, 3.132, -14.348], [1.875, 5.793, -13.855], [-2.1, 5.808, -13.783], [0.167, 7.408, -13.384], [0.217, 2.139, -13.357], [1.737, 4.723, -11.808], [-1.797, 4.716, -11.767], [-1.63, 7.694, -11.662], [1.674, 7.757, -11.57], [-0.052, 0.526, -11.574], [0.049, 3.026, -10.825], [-0.016, 9.148, -10.819], [-0.019, 5.294, -10.2], [-1.816, 6.712, -9.428], [1.796, 6.663, -9.409], [-0.003, 0.136, -9.173], [0.005, 4.23, -7.976], [1.854, 2.761, -7.638], [-1.851, 2.745, -7.642], [0.009, 9.386, -7.521], [-1.927, 6.805, -5.756], [1.928, 6.802, -5.753], [-3.844, 5.452, -5.727], [-0.001, 5.432, -5.866], [0.0, 9.519, -3.846], [0.0, 4.08, -3.846], [1.923, 2.72, -3.846], [-1.923, 2.72, -3.846], [-1.923, 6.8, -1.923], [1.923, 6.8, -1.923], [-3.846, 5.44, -1.923], [0.0, 5.44, -1.923], [0.0, 9.519, 0.0], [0.0, 4.08, 0.0], [-1.923, 8.159, 0.0], [-1.923, 2.72, 0.0], [-1.923, 6.8, 1.923], [1.923, 6.8, 1.923], [-3.846, 5.44, 1.923], [0.0, 5.44, 1.923], [0.0, 9.519, 3.846], [0.0, 4.08, 3.846], [-1.923, 8.159, 3.846], [-1.923, 2.72, 3.846], [-1.932, 6.814, 5.784], [1.911, 6.774, 5.731], [-3.847, 5.44, 5.764], [-0.02, 5.426, 5.812], [-1.945, 2.736, 7.59], [-0.029, 9.502, 7.672], [1.886, 2.729, 7.706], [-0.031, 4.103, 7.792], [1.913, 6.84, 9.51], [0.032, 0.057, 9.541], [-1.882, 6.847, 9.668], [-0.011, 5.356, 9.854], [2.188, 4.986, 11.186], [-1.902, 2.878, 11.294], [1.483, 2.672, 11.67], [-2.889, 5.209, 11.985], [-0.419, 4.479, 12.126], [-0.166, 8.557, 12.482], [0.894, 6.426, 12.594], [-0.399, 1.614, 12.672], [-2.328, 4.862, 14.307], [1.598, 4.878, 14.255], [1.648, 2.173, 14.371], [-0.326, 3.441, 14.394], [1.501, 7.608, 14.533], [-0.372, 8.963, 14.687], [1.544, 6.222, 16.405], [-2.268, 6.21, 16.34], [-0.329, 4.86, 16.308], [3.464, 4.901, 16.431], [-0.402, 7.58, 16.49], [-0.341, 2.139, 16.376], [-0.376, 3.502, 18.343], [-0.354, 8.946, 18.418], [1.548, 7.577, 18.394], [1.519, 2.157, 18.397], [-2.236, 4.872, 18.325], [1.532, 4.858, 18.381], [1.528, 6.169, 20.316], [-2.302, 6.263, 20.294], [-0.423, 4.856, 20.424], [3.534, 4.858, 20.322], [-0.413, 7.574, 20.404], [-0.424, 2.101, 20.352]]}}, {"contact_face": "(100)", "contact_strains_percent": [4.8, -1.2], "area_angstrom2": 62.8, "formula": "P20Rh52Si84", "electron_barrier_eV": 0.61, "hole_barrier_eV": 0.51, "interface_energy_J_per_m2": -0.02, "rough_electron_barriers_at_the_semiconductors_upper_and_lower_faces_from_the_field_in_its_middle_eV": [0.53, 0.69], "k_mesh": [6, 2, 1], "largest_force_eV_per_angstrom": 0.111, "relaxation_settled": true, "thickest_mixed_layer_angstrom": 1.4, "contact_atoms": 72, "contact_atoms_over_3.6_angstrom_from_the_semiconductors": 48, "structure_from_the_learned_potential": {"lattice_angstrom": [[0.0, 5.44, 0.0], [-11.539, 0.0, 0.0], [-2.78, 2.67, 42.395]], "species": ["Rh", "Rh", "Rh", "Rh", "Rh", "Rh", "Rh", "Rh", "P", "P", "P", "P", "Rh", "Rh", "Rh", "Rh", "Rh", "Rh", "Rh", "Rh", "Si", "Si", "Si", "Si", "Si", "Si", "Rh", "Rh", "Si", "Si", "Si", "Si", "Si", "Si", "Si", "Si", "Si", "Si", "Si", "Si", "Si", "Si", "Si", "Si", "Si", "Si", "Si", "Si", "Si", "Si", "Si", "Si", "Si", "Si", "Si", "Si", "Si", "Si", "Si", "Si", "Si", "Si", "Si", "Si", "Si", "Si", "Si", "Si", "Si", "Si", "Si", "Si", "Si", "Si", "Si", "Si", "Si", "Si", "Si", "Si", "Si", "Si", "Si", "Si", "Si", "Si", "Si", "Si", "Si", "Si", "Si", "Si", "Si", "Si", "Si", "Si", "Si", "Si", "Si", "Si", "Rh", "Rh", "Si", "Si", "Si", "Si", "Si", "Si", "Rh", "Rh", "Rh", "Rh", "Rh", "Rh", "Rh", "Rh", "P", "P", "P", "P", "Rh", "Rh", "Rh", "Rh", "Rh", "Rh", "Rh", "Rh", "P", "P", "P", "P", "Rh", "Rh", "Rh", "Rh", "Rh", "Rh", "Rh", "Rh", "P", "P", "P", "P", "Rh", "Rh", "Rh", "Rh", "Rh", "Rh", "Rh", "Rh", "P", "P", "P", "P"], "cartesian_positions_angstrom": [[-4.925, 3.431, -18.198], [-7.792, 0.717, -18.196], [-4.92, 0.719, -18.16], [-2.062, 3.422, -18.108], [-7.79, 3.451, -18.16], [-2.062, 0.714, -18.1], [-10.696, 3.442, -18.06], [-10.706, 0.719, -18.056], [-9.196, 2.093, -16.875], [-0.659, 4.795, -16.811], [-6.344, 4.802, -16.831], [-3.514, 2.052, -16.765], [-4.926, 3.389, -15.503], [-7.828, 0.777, -15.489], [-4.996, 0.666, -15.386], [-2.077, 3.455, -15.323], [-7.841, 3.482, -15.366], [-2.141, 0.695, -15.3], [-10.785, 3.542, -15.184], [-10.8, 0.838, -15.163], [-6.317, 2.093, -14.078], [-3.625, 4.758, -14.036], [-9.144, 4.923, -14.047], [-0.941, 2.066, -13.86], [-9.337, 2.191, -13.834], [-0.627, 4.86, -13.733], [-5.878, 4.34, -13.156], [-7.818, 0.872, -12.662], [-3.909, 3.951, -11.733], [-1.872, 2.632, -11.658], [-6.13, 2.536, -11.595], [-0.048, 4.093, -11.539], [-9.498, 2.77, -11.495], [-7.723, 4.293, -11.381], [-3.846, 5.365, -9.76], [-1.932, 1.312, -9.709], [-11.52, 0.021, -9.633], [-5.728, 1.365, -9.599], [-9.609, 1.399, -9.571], [-7.676, 0.076, -9.439], [-1.932, 2.702, -7.76], [-3.828, 4.1, -7.747], [-0.014, 4.086, -7.71], [-5.731, 2.734, -7.682], [-9.629, 2.747, -7.652], [-7.679, 4.062, -7.611], [-1.922, 1.375, -5.793], [-9.626, 1.353, -5.76], [-5.749, 1.358, -5.768], [-0.014, -0.002, -5.775], [-7.686, 0.015, -5.736], [-3.829, -0.004, -5.79], [0.0, 4.08, -3.846], [-7.693, 4.08, -3.846], [-3.846, 4.08, -3.846], [-9.616, 2.72, -3.846], [-5.77, 2.72, -3.846], [-1.923, 2.72, -3.846], [-9.616, 1.36, -1.923], [-5.77, 1.36, -1.923], [-1.923, 1.36, -1.923], [-7.693, 0.0, -1.923], [-3.846, 0.0, -1.923], [0.0, 0.0, -1.923], [-7.693, 4.08, 0.0], [-3.846, 4.08, 0.0], [0.0, 4.08, 0.0], [-5.77, 2.72, 0.0], [-1.923, 2.72, 0.0], [-9.616, 2.72, 0.0], [-5.77, 1.36, 1.923], [-1.923, 1.36, 1.923], [-9.616, 1.36, 1.923], [-3.846, 0.0, 1.923], [0.0, 0.0, 1.923], [-7.693, 0.0, 1.923], [-3.846, 4.08, 3.846], [0.0, 4.08, 3.846], [-7.693, 4.08, 3.846], [-1.923, 2.72, 3.846], [-9.616, 2.72, 3.846], [-5.77, 2.72, 3.846], [-1.927, 1.372, 5.784], [-9.617, 1.338, 5.736], [-5.774, 1.347, 5.78], [-0.006, 0.019, 5.738], [-7.696, -0.016, 5.785], [-3.849, 0.009, 5.781], [-7.728, 4.004, 7.677], [-11.53, 4.096, 7.638], [-9.643, 2.697, 7.637], [-1.901, 2.782, 7.68], [-3.847, 4.087, 7.71], [-5.778, 2.703, 7.709], [-0.056, 0.019, 9.53], [-9.576, 1.326, 9.526], [-7.911, 5.146, 9.706], [-1.719, 1.641, 9.711], [-5.561, 1.615, 9.772], [-4.072, 5.165, 9.776], [-6.096, 5.148, 11.153], [-3.534, 1.632, 11.156], [-0.473, 4.74, 11.736], [-9.161, 2.042, 11.731], [-0.665, 2.077, 11.848], [-8.968, 4.712, 11.84], [-3.465, 4.757, 12.014], [-6.155, 2.03, 12.009], [-10.582, 3.392, 13.112], [-10.588, 0.673, 13.142], [-7.672, 3.372, 13.235], [-1.955, 3.414, 13.256], [-1.904, 0.674, 13.293], [-7.728, 0.672, 13.276], [-4.812, 3.391, 13.338], [-4.816, 0.672, 13.475], [-3.393, 2.039, 14.754], [-6.238, 4.743, 14.744], [-9.104, 2.021, 14.747], [-0.538, 4.761, 14.763], [-10.59, 3.389, 15.98], [-10.59, 0.671, 16.006], [-7.691, 3.388, 16.043], [-1.948, 3.392, 16.07], [-1.948, 0.68, 16.085], [-7.691, 0.659, 16.054], [-4.818, 3.389, 16.104], [-4.818, 0.668, 16.154], [-9.152, 4.75, 17.398], [-6.258, 2.028, 17.459], [-3.379, 4.754, 17.48], [-0.488, 2.034, 17.419], [-4.818, 0.67, 18.849], [-1.932, 3.387, 18.814], [-10.592, 0.668, 18.76], [-7.709, 3.39, 18.776], [-7.71, 0.665, 18.774], [-4.819, 3.387, 18.829], [-1.932, 0.673, 18.822], [-10.591, 3.391, 18.745], [-9.15, 2.031, 20.124], [-6.262, 4.75, 20.168], [-3.376, 2.029, 20.2], [-0.492, 4.751, 20.157], [-4.817, 3.388, 21.558], [-1.937, 0.665, 21.568], [-10.593, 3.387, 21.485], [-7.706, 0.671, 21.488], [-7.704, 3.386, 21.505], [-4.817, 0.664, 21.563], [-1.938, 3.39, 21.566], [-10.596, 0.672, 21.502], [-9.14, 4.753, 22.838], [-6.266, 2.024, 22.881], [-3.378, 4.749, 22.933], [-0.501, 2.033, 22.891]]}, "structure_relaxed_in_r2scan": {"lattice_angstrom": [[0.0, 5.44, 0.0], [-11.539, 0.0, 0.0], [-2.77, 2.668, 42.39]], "species": ["Rh", "Rh", "Rh", "Rh", "Rh", "Rh", "Rh", "Rh", "P", "P", "P", "P", "Rh", "Rh", "Rh", "Rh", "Rh", "Rh", "Rh", "Rh", "Si", "Si", "Si", "Si", "Si", "Si", "Rh", "Rh", "Si", "Si", "Si", "Si", "Si", "Si", "Si", "Si", "Si", "Si", "Si", "Si", "Si", "Si", "Si", "Si", "Si", "Si", "Si", "Si", "Si", "Si", "Si", "Si", "Si", "Si", "Si", "Si", "Si", "Si", "Si", "Si", "Si", "Si", "Si", "Si", "Si", "Si", "Si", "Si", "Si", "Si", "Si", "Si", "Si", "Si", "Si", "Si", "Si", "Si", "Si", "Si", "Si", "Si", "Si", "Si", "Si", "Si", "Si", "Si", "Si", "Si", "Si", "Si", "Si", "Si", "Si", "Si", "Si", "Si", "Si", "Si", "Rh", "Rh", "Si", "Si", "Si", "Si", "Si", "Si", "Rh", "Rh", "Rh", "Rh", "Rh", "Rh", "Rh", "Rh", "P", "P", "P", "P", "Rh", "Rh", "Rh", "Rh", "Rh", "Rh", "Rh", "Rh", "P", "P", "P", "P", "Rh", "Rh", "Rh", "Rh", "Rh", "Rh", "Rh", "Rh", "P", "P", "P", "P", "Rh", "Rh", "Rh", "Rh", "Rh", "Rh", "Rh", "Rh", "P", "P", "P", "P"], "cartesian_positions_angstrom": [[-4.934, 3.424, -18.208], [-7.81, 0.716, -18.193], [-4.932, 0.714, -18.152], [-2.068, 3.419, -18.091], [-7.81, 3.456, -18.161], [-2.06, 0.713, -18.102], [-10.709, 3.447, -18.04], [-10.711, 0.726, -18.038], [-9.196, 2.101, -16.872], [-0.667, 4.795, -16.801], [-6.348, 4.791, -16.824], [-3.522, 2.029, -16.766], [-4.917, 3.379, -15.517], [-7.838, 0.782, -15.484], [-4.996, 0.648, -15.374], [-2.053, 3.444, -15.306], [-7.824, 3.482, -15.365], [-2.131, 0.676, -15.302], [-10.742, 3.518, -15.13], [-10.796, 0.819, -15.128], [-6.302, 2.095, -14.089], [-3.605, 4.737, -14.026], [-9.116, 4.909, -14.02], [-0.96, 2.036, -13.835], [-9.338, 2.153, -13.806], [-0.599, 4.848, -13.733], [-5.85, 4.282, -13.114], [-7.744, 0.863, -12.678], [-3.901, 3.958, -11.726], [-1.878, 2.616, -11.646], [-6.136, 2.501, -11.592], [-0.087, 4.109, -11.52], [-9.556, 2.801, -11.505], [-7.734, 4.258, -11.421], [-3.849, 5.35, -9.75], [-1.944, 1.309, -9.689], [-11.528, 0.033, -9.622], [-5.727, 1.356, -9.592], [-9.611, 1.406, -9.595], [-7.686, 0.067, -9.486], [-1.942, 2.708, -7.757], [-3.839, 4.101, -7.735], [-0.018, 4.085, -7.709], [-5.741, 2.736, -7.686], [-9.635, 2.742, -7.67], [-7.69, 4.07, -7.636], [-1.928, 1.38, -5.793], [-9.628, 1.354, -5.768], [-5.757, 1.36, -5.771], [-0.019, 0.0, -5.776], [-7.688, 0.01, -5.746], [-3.835, 0.0, -5.786], [0.0, 4.08, -3.846], [-7.693, 4.08, -3.846], [-3.846, 4.08, -3.846], [-9.616, 2.72, -3.846], [-5.77, 2.72, -3.846], [-1.923, 2.72, -3.846], [-9.616, 1.36, -1.923], [-5.77, 1.36, -1.923], [-1.923, 1.36, -1.923], [-7.693, 0.0, -1.923], [-3.846, 0.0, -1.923], [0.0, 0.0, -1.923], [-7.693, 4.08, 0.0], [-3.846, 4.08, 0.0], [0.0, 4.08, 0.0], [-5.77, 2.72, 0.0], [-1.923, 2.72, 0.0], [-9.616, 2.72, 0.0], [-5.77, 1.36, 1.923], [-1.923, 1.36, 1.923], [-9.616, 1.36, 1.923], [-3.846, 0.0, 1.923], [0.0, 0.0, 1.923], [-7.693, 0.0, 1.923], [-3.846, 4.08, 3.846], [0.0, 4.08, 3.846], [-7.693, 4.08, 3.846], [-1.923, 2.72, 3.846], [-9.616, 2.72, 3.846], [-5.77, 2.72, 3.846], [-1.927, 1.368, 5.784], [-9.617, 1.34, 5.74], [-5.771, 1.351, 5.778], [-0.002, 0.017, 5.742], [-7.692, -0.012, 5.786], [-3.847, 0.006, 5.78], [-7.722, 4.011, 7.679], [-11.523, 4.092, 7.639], [-9.638, 2.7, 7.638], [-1.897, 2.779, 7.681], [-3.84, 4.094, 7.711], [-5.776, 2.701, 7.711], [-0.054, 0.017, 9.531], [-9.574, 1.329, 9.526], [-7.952, 5.119, 9.723], [-1.67, 1.67, 9.726], [-5.542, 1.596, 9.76], [-4.062, 5.191, 9.766], [-6.098, 5.157, 11.122], [-3.517, 1.63, 11.135], [-0.459, 4.744, 11.745], [-9.175, 2.039, 11.738], [-0.667, 2.089, 11.842], [-8.969, 4.691, 11.831], [-3.453, 4.776, 12.008], [-6.159, 2.007, 11.999], [-10.582, 3.392, 13.093], [-10.583, 0.672, 13.104], [-7.67, 3.352, 13.218], [-1.951, 3.433, 13.242], [-1.905, 0.696, 13.308], [-7.722, 0.65, 13.276], [-4.81, 3.391, 13.309], [-4.814, 0.67, 13.48], [-3.4, 2.046, 14.748], [-6.231, 4.731, 14.735], [-9.088, 2.015, 14.756], [-0.559, 4.765, 14.78], [-10.59, 3.39, 15.966], [-10.59, 0.671, 15.992], [-7.692, 3.387, 16.039], [-1.95, 3.391, 16.07], [-1.943, 0.686, 16.092], [-7.696, 0.652, 16.047], [-4.821, 3.387, 16.089], [-4.818, 0.666, 16.159], [-9.158, 4.748, 17.396], [-6.263, 2.022, 17.455], [-3.377, 4.754, 17.482], [-0.484, 2.032, 17.421], [-4.818, 0.669, 18.856], [-1.93, 3.388, 18.819], [-10.593, 0.668, 18.76], [-7.711, 3.39, 18.779], [-7.709, 0.665, 18.768], [-4.819, 3.385, 18.816], [-1.932, 0.672, 18.828], [-10.592, 3.392, 18.737], [-9.151, 2.028, 20.119], [-6.262, 4.746, 20.166], [-3.371, 2.028, 20.202], [-0.494, 4.748, 20.157], [-4.813, 3.388, 21.547], [-1.938, 0.665, 21.575], [-10.593, 3.386, 21.476], [-7.709, 0.671, 21.48], [-7.704, 3.386, 21.511], [-4.818, 0.666, 21.568], [-1.937, 3.392, 21.572], [-10.598, 0.672, 21.5], [-9.148, 4.749, 22.837], [-6.264, 2.019, 22.884], [-3.377, 4.75, 22.939], [-0.509, 2.033, 22.891]]}}], "notes_on_the_results": {"notes": ["in 1 of its 2 cells the two crystals have mixed, so the interface isn't abrupt: the barrier there is that of the mixed layer found, and not of the contact's own crystal and face, and the interface energy includes the heat of that reaction, as far as this thin cell and short search let it go", "the search could add or remove atoms at the chemical potentials given, as if from a reservoir, and the interface energy includes what that gained; had the two crystals been their only source, with pure elements left over, the same cells would give 1.04 J/m², or less if those elements reacted in turn"]}, "run_times": ["structure search with the learned potential PET-MAD, 4 runs (91 to 197 atoms): 674 to 1,083 s each on 16 vCPUs (AMD EPYC, Intel Xeon).", "r²SCAN relaxation in our DFT code, 2 runs (91 to 156 atoms): 91 to 315 s each on 16 vCPUs (Intel Xeon).", "r²SCAN single point in our DFT code (91 atoms): 128 s on 16 vCPUs (AMD EPYC).", "r²SCAN single point in our DFT code (156 atoms): 130 s on 16 vCPUs (AMD EPYC)."]}